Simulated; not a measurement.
{"material": "amorphous SiO₂/largely crystalline HfO₂ with an oxide layer of 75% Nb and 25% Lu", "family": "dipole layers between amorphous silica and largely crystalline hafnia", "design": {"dopant": "Lu", "codopant": "Nb", "share": 75}, "added_cations_1e14_per_cm2": {"Lu": 1.81, "Nb": 5.44}, "method": "Learned potentials made this structure. NEP89 quenched the two films, and PET-MAD relaxed them, and then, with every mass set to 25 u, melted the middle of the stack at 5000 K, held it at 3200 K for 4.5 ps, cooled it to 1400 K in 9 ps and then to 100 K, and relaxed it. r²SCAN at 500 eV (PAW, Γ point, dipole correction) then relaxed it for up to 12 steps, towards 0.12 eV/Å. Atoms tagged 0 stayed where the potentials put them, and those tagged 2 moved as one body. The undoped stacks' and crystalline oxides' values were calculated beforehand in the DFT code, with the same PAW files. A threshold shift is the vacuum step of a blank, which is the same stack with a layer of HfO₂, less this stack's.", "check_against_measurements": "This method missed its check: for six elements, differences between mean shifts were 0.32 V off, where 0.25 was allowed and predicting no change gives 0.44. That supports a large change's direction, and not its size. The other quantities are unchecked. No measured shift was compared for Lu. No measured shift was compared for Nb.", "limits": "There is no silicon channel, gate metal or fixed charge, and the layer was put at the interface by hand. The potentials have no explicit long-range electrostatics. PET-MAD's energies favour large dipoles more than r²SCAN's do, so it probably exaggerates differences between layers. The slab's free faces can set its gap. The melt's height is fixed by an assumed volume for each oxide, which the added thickness mostly repeats.", "note": "This is one small glass. Its step scatters from glass to glass by 0.6 to 1.2 V, depending on the layer, so only the mean of many is a prediction. A state's shares are as the DFT code divides it among the atoms, and another division would give other shares.", "zero_of_the_shifts": "The blank only adds HfO₂ to HfO₂, which should shift nothing, yet its vacuum step lies 0.26 ± 0.05 V from that of the stack with no layer, for an unknown cause. So the zero of these shifts is unsure by about that much, and those from the blank were mostly more negative than the measured ones. This layer's mean shift is negative from the blank and positive from the stack with no layer, so the calculation doesn't show which way it moves a threshold.", "threshold_shift_of_all_cells_V": {"mean": -0.07, "standard_error": 0.066, "cells": 128, "mean_from_the_stack_with_no_layer": 0.194}, "r2SCAN": {"vacuum_step_hafnia_less_silica_eV": 0.055, "slab_gap_eV": 2.538, "highest_filled_state_shares": {"O": 0.96, "Si": 0.0, "Hf": 0.04, "Nb": 0.0, "Lu": 0.0}, "lowest_empty_state_shares": {"O": 0.33, "Si": 0.01, "Hf": 0.01, "Nb": 0.64, "Lu": 0.01}, "threshold_shift_V": -1.321, "largest_force_left_eV_per_angstrom": 0.1, "dopants": {"Lu": {"effective_coordination_number": 4.29, "oxygen_bond_angstrom": 2.133, "share_of_its_oxygens_on_Si": 0.22, "share_of_its_oxygens_on_Hf": 0.33}, "Nb": {"effective_coordination_number": 4.48, "oxygen_bond_angstrom": 1.906, "share_of_its_oxygens_on_Si": 0.16, "share_of_its_oxygens_on_Hf": 0.56}}, "Si_O_Si_bridges": 44, "oxygens_on_one_Si": 8, "O_O_bonds": 0}, "structure_from_the_learned_potentials": {"cell_angstrom": [10.5, 10.5, 30.0], "elements": "O O Si O O O O O O Si Si O Si Si Si O O O Si O O O Si O O O Si Si O O Si O O O Si O Si O O Si O O O O O Si O Si O Si Si O O Si Si Si O O O O O Si O O O O Si Si O O O O Hf O O Hf Hf O O Hf O O O Hf O O O O O O O O O Hf O O O Hf Hf O O Hf O Hf O O Hf O Hf O Hf O O O Hf O Hf Hf O O O O O Hf Hf O Hf Hf Hf Hf O O O O O O Hf O O O O Hf O O O O Nb Nb Nb O Nb O O O Lu O O O O O Lu Nb O Nb O O O O O O", "tags": "01111011100000101111101111100001011011100010001001100011011011101101010121122121111122211211222211222111122221212111122222112112111111221122222211111111111111111111111111", "positions_angstrom": [[4.499, 5.243, 8.235], [1.886, 2.424, 9.902], [5.501, 4.239, 12.158], [6.396, 3.52, 16.617], [2.501, 8.159, 11.514], [5.368, 9.921, 8.064], [6.683, 4.931, 12.998], [9.246, 0.43, 10.115], [10.305, 6.272, 10.692], [0.792, 3.009, 8.885], [7.914, 2.068, 6.611], [8.447, 5.785, 8.744], [2.76, 0.124, 5.87], [0.438, 2.083, 6.1], [8.892, 6.699, 9.992], [2.792, 8.955, 5.457], [0.002, 7.348, 13.18], [9.039, 8.302, 9.651], [0.069, 6.028, 12.298], [7.731, 6.54, 11.108], [0.963, 9.53, 9.42], [0.823, 3.657, 5.716], [4.069, 8.274, 11.019], [6.075, 1.054, 10.086], [0.257, 9.358, 11.624], [7.987, 2.319, 11.405], [1.708, 1.895, 11.423], [3.788, 9.513, 8.258], [1.086, 4.467, 8.166], [6.609, 2.054, 5.606], [2.963, 7.455, 6.288], [4.554, 7.026, 10.152], [4.731, 3.863, 5.98], [5.535, 2.64, 12.189], [4.395, 5.451, 9.816], [4.02, 1.155, 5.452], [2.746, 4.502, 12.04], [8.824, 7.46, 17.664], [5.078, 8.873, 12.021], [8.201, 5.135, 7.287], [9.337, 1.757, 5.858], [6.716, 5.608, 6.718], [0.124, 1.96, 11.842], [8.079, 3.522, 7.315], [2.84, 0.066, 7.49], [6.01, 0.874, 8.48], [5.588, 4.667, 10.583], [5.057, 2.26, 6.138], [9.622, 5.495, 6.517], [9.385, 1.929, 10.76], [6.561, 1.506, 11.605], [3.342, 8.028, 7.765], [1.396, 0.926, 5.41], [5.08, 5.308, 6.705], [1.861, 9.496, 10.812], [8.793, 5.848, 17.21], [7.493, 1.018, 7.801], [2.266, 0.397, 11.565], [4.129, 4.838, 12.799], [1.676, 6.366, 6.305], [3.001, 4.896, 10.468], [7.832, 5.955, 12.606], [9.851, 3.019, 9.648], [4.261, 6.503, 5.907], [3.521, 9.488, 9.883], [8.432, 4.768, 18.269], [0.707, 5.04, 6.654], [9.984, 9.507, 10.143], [0.707, 1.94, 7.682], [1.433, 5.248, 12.542], [5.08, 1.998, 7.751], [7.724, 7.312, 13.546], [9.014, 4.677, 23.051], [5.441, 10.214, 20.916], [4.92, 2.121, 20.297], [3.762, 2.09, 24.156], [7.262, 2.091, 24.158], [5.693, 5.366, 18.362], [5.511, 6.039, 24.531], [1.649, 6.924, 20.431], [2.267, 2.363, 20.661], [9.904, 1.814, 19.904], [8.746, 10.014, 20.786], [0.478, 7.97, 17.261], [0.258, 8.814, 22.775], [9.015, 3.235, 24.58], [3.762, 8.813, 22.772], [9.855, 8.556, 15.441], [7.155, 0.524, 18.576], [3.766, 6.091, 22.573], [4.45, 7.815, 14.434], [2.053, 9.219, 14.316], [7.256, 8.812, 22.773], [9.007, 9.926, 23.058], [7.26, 6.093, 22.573], [9.008, 0.791, 24.53], [0.726, 3.922, 18.325], [0.401, 3.466, 20.148], [5.51, 9.929, 23.061], [7.266, 3.563, 22.764], [2.011, 3.232, 24.574], [0.225, 0.072, 20.023], [5.51, 4.674, 20.94], [8.536, 8.32, 19.605], [10.123, 9.479, 18.47], [0.262, 6.093, 22.571], [5.515, 4.679, 23.049], [5.511, 0.794, 24.537], [0.259, 7.336, 24.161], [9.184, 4.474, 20.885], [3.76, 7.337, 24.161], [1.371, 6.678, 18.517], [9.006, 8.481, 24.585], [4.272, 10.491, 18.504], [5.791, 9.922, 17.34], [1.961, 9.828, 20.92], [6.821, 1.109, 20.46], [0.26, 2.09, 24.155], [2.01, 6.037, 24.527], [3.764, 3.561, 22.763], [2.01, 0.79, 24.528], [0.258, 0.842, 22.572], [4.189, 10.117, 15.818], [7.388, 4.787, 20.029], [7.257, 7.337, 24.162], [6.608, 8.648, 18.64], [1.57, 4.927, 16.792], [2.01, 9.924, 23.056], [3.522, 0.587, 20.316], [5.286, 7.169, 19.09], [1.926, 4.934, 20.883], [7.209, 2.831, 19.349], [4.599, 7.894, 17.275], [3.569, 7.374, 20.036], [3.768, 0.842, 22.574], [2.01, 8.48, 24.584], [3.74, 3.777, 20.464], [10.245, 5.901, 16.526], [7.258, 0.843, 22.574], [0.262, 3.562, 22.761], [5.507, 8.484, 24.59], [2.014, 4.676, 23.049], [9.011, 6.039, 24.529], [5.513, 3.237, 24.576], [2.517, 2.917, 12.341], [9.081, 2.271, 16.548], [2.758, 0.681, 17.085], [0.381, 9.183, 13.735], [3.372, 8.148, 15.821], [1.904, 6.948, 15.969], [7.466, 2.162, 17.359], [7.705, 6.023, 15.974], [7.232, 6.803, 20.029], [3.876, 2.284, 17.022], [5.468, 9.687, 13.894], [1.078, 3.851, 15.314], [10.1, 0.308, 13.928], [6.806, 8.934, 15.601], [2.031, 9.25, 17.036], [6.678, 0.393, 12.712], [10.462, 2.178, 15.0], [8.125, 7.727, 15.308], [1.492, 1.164, 15.911], [4.649, 4.073, 17.204], [10.25, 7.658, 20.335], [3.347, 4.307, 18.619], [9.252, 5.184, 12.815], [6.594, 0.946, 16.238], [3.652, 5.009, 16.059], [1.868, 0.774, 18.761]]}, "structure_after_r2SCAN": {"cell_angstrom": [10.5, 10.5, 30.0], "elements": "O O Si O O O O O O Si Si O Si Si Si O O O Si O O O Si O O O Si Si O O Si O O O Si O Si O O Si O O O O O Si O Si O Si Si O O Si Si Si O O O O O Si O O O O Si Si O O O O Hf O O Hf Hf O O Hf O O O Hf O O O O O O O O O Hf O O O Hf Hf O O Hf O Hf O O Hf O Hf O Hf O O O Hf O Hf Hf O O O O O Hf Hf O Hf Hf Hf Hf O O O O O O Hf O O O O Hf O O O O Nb Nb Nb O Nb O O O Lu O O O O O Lu Nb O Nb O O O O O O", "tags": "01111011100000101111101111100001011011100010001001100011011011101101010121122121111122211211222211222111122221212111122222112112111111221122222211111111111111111111111111", "positions_angstrom": [[4.499, 5.243, 8.235], [1.893, 2.443, 9.902], [5.547, 4.195, 12.125], [6.322, 3.289, 16.687], [2.52, 8.165, 11.52], [5.368, 9.921, 8.064], [6.778, 4.777, 12.972], [9.253, 0.394, 10.092], [10.358, 6.139, 10.65], [0.792, 3.009, 8.885], [7.914, 2.068, 6.611], [8.447, 5.785, 8.744], [2.76, 0.124, 5.87], [0.438, 2.083, 6.1], [8.937, 6.642, 10.016], [2.792, 8.955, 5.457], [-0.076, 7.338, 13.056], [9.1, 8.246, 9.706], [0.112, 5.972, 12.269], [7.817, 6.48, 11.172], [0.991, 9.518, 9.449], [0.823, 3.657, 5.716], [4.084, 8.278, 11.018], [6.079, 1.005, 10.086], [0.277, 9.396, 11.657], [7.986, 2.242, 11.414], [1.721, 1.907, 11.425], [3.788, 9.513, 8.258], [1.086, 4.467, 8.166], [6.609, 2.054, 5.606], [2.963, 7.455, 6.288], [4.579, 7.036, 10.144], [4.731, 3.863, 5.98], [5.504, 2.598, 12.12], [4.424, 5.46, 9.822], [4.02, 1.155, 5.452], [2.797, 4.515, 12.062], [8.658, 7.25, 17.629], [5.074, 8.848, 12.058], [8.201, 5.135, 7.287], [9.337, 1.757, 5.858], [6.716, 5.608, 6.718], [0.134, 1.919, 11.822], [8.079, 3.522, 7.315], [2.84, 0.066, 7.49], [6.01, 0.874, 8.48], [5.632, 4.676, 10.566], [5.057, 2.26, 6.138], [9.622, 5.495, 6.517], [9.39, 1.887, 10.753], [6.546, 1.448, 11.613], [3.342, 8.028, 7.765], [1.396, 0.926, 5.41], [5.08, 5.308, 6.705], [1.864, 9.508, 10.86], [8.701, 5.596, 17.261], [7.493, 1.018, 7.801], [2.315, 0.421, 11.557], [4.2, 4.815, 12.795], [1.676, 6.366, 6.305], [3.039, 4.905, 10.486], [7.916, 5.843, 12.654], [9.846, 2.991, 9.644], [4.261, 6.503, 5.907], [3.547, 9.489, 9.885], [8.277, 4.589, 18.363], [0.707, 5.04, 6.654], [10.014, 9.485, 10.172], [0.707, 1.94, 7.682], [1.524, 5.313, 12.59], [5.08, 1.998, 7.751], [7.757, 7.134, 13.661], [8.806, 4.413, 23.107], [5.25, 9.963, 20.969], [4.714, 1.876, 20.348], [3.554, 1.826, 24.212], [7.054, 1.827, 24.214], [5.549, 5.138, 18.439], [5.303, 5.775, 24.587], [1.542, 6.73, 20.511], [2.068, 2.123, 20.716], [9.736, 1.576, 19.92], [8.596, 9.745, 20.841], [0.395, 7.752, 17.329], [0.05, 8.549, 22.831], [8.807, 2.971, 24.636], [3.554, 8.549, 22.828], [9.788, 8.353, 15.476], [7.011, 0.307, 18.662], [3.558, 5.827, 22.628], [4.365, 7.723, 14.431], [1.952, 9.095, 14.357], [7.048, 8.548, 22.829], [8.799, 9.661, 23.114], [7.052, 5.829, 22.628], [8.8, 0.527, 24.586], [0.557, 3.766, 18.48], [0.192, 3.242, 20.262], [5.302, 9.665, 23.117], [7.059, 3.298, 22.82], [1.803, 2.968, 24.63], [0.062, -0.154, 20.077], [5.297, 4.423, 20.989], [8.394, 8.088, 19.638], [9.988, 9.241, 18.515], [0.055, 5.829, 22.627], [5.307, 4.415, 23.105], [5.303, 0.53, 24.593], [0.051, 7.072, 24.217], [8.961, 4.214, 20.964], [3.553, 7.073, 24.217], [1.349, 6.504, 18.582], [8.798, 8.217, 24.641], [4.14, 10.245, 18.569], [5.675, 9.726, 17.4], [1.78, 9.538, 20.971], [6.606, 0.883, 20.533], [0.053, 1.826, 24.211], [1.802, 5.773, 24.583], [3.557, 3.297, 22.818], [1.802, 0.526, 24.584], [0.05, 0.578, 22.627], [4.095, 9.945, 15.886], [7.18, 4.572, 20.106], [7.049, 7.073, 24.218], [6.496, 8.425, 18.654], [1.548, 4.736, 16.994], [1.802, 9.66, 23.112], [3.341, 0.329, 20.377], [5.161, 6.964, 19.126], [1.754, 4.716, 20.935], [7.014, 2.612, 19.426], [4.477, 7.666, 17.294], [3.467, 7.151, 20.097], [3.56, 0.578, 22.63], [1.802, 8.216, 24.64], [3.531, 3.539, 20.496], [10.198, 5.688, 16.688], [7.05, 0.579, 22.63], [0.055, 3.298, 22.816], [5.3, 8.22, 24.646], [1.806, 4.412, 23.105], [8.803, 5.775, 24.585], [5.305, 2.973, 24.632], [2.508, 2.94, 12.348], [9.017, 2.073, 16.712], [2.654, 0.456, 17.156], [0.276, 9.089, 13.807], [3.269, 7.953, 15.837], [1.833, 6.728, 16.017], [7.379, 1.941, 17.47], [7.684, 5.734, 15.965], [7.073, 6.593, 20.089], [3.795, 2.043, 17.113], [5.425, 9.608, 13.981], [1.055, 3.664, 15.506], [10.009, 0.228, 13.955], [6.7, 8.731, 15.67], [1.932, 9.027, 17.063], [6.62, 0.364, 12.756], [10.374, 2.047, 15.138], [8.04, 7.526, 15.46], [1.389, 0.965, 15.991], [4.571, 3.836, 17.253], [10.103, 7.371, 20.313], [3.171, 4.08, 18.623], [9.345, 5.077, 12.817], [6.529, 0.73, 16.305], [3.618, 4.796, 16.108], [1.738, 0.519, 18.824]]}, "run_times": ["melt and quench of 2 cells with the learned potential PET-MAD, 64 runs (170 atoms): 2,197 to 5,024 s each on 4 vCPUs (AMD EPYC, Intel Xeon).", "r²SCAN relaxation, 128 runs (170 atoms): 110 to 1,292 s each on 16 vCPUs (AMD EPYC, Intel Xeon).", "HSE06 single point, 4 runs (170 atoms): 473 to 808 s each on 16 vCPUs (AMD EPYC, Intel Xeon)."]}